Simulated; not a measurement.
{"material": "amorphous SnO₂", "defect": "interstitial F", "method": "These results are calculated by density functional theory, in the hybrid HSE06 unless a key names another functional. The film is modelled by 6 periodic cells, with no surface, which were chosen from 8 for a low energy and a wide gap. First the learned potential PET-MAD-S 1.6 quenched them from the melt at about 60 K/ps, with springs to keep hot anions from pairing. r²SCAN then aged each by keeping whichever of over 100 local disturbances lowered it, and r²SCAN+rVV10 relaxed it to zero stress. Plain r²SCAN then relaxed its atoms once more. Each site is a random hollow of a cell. The film only relaxes about the defect, and isn't melted or annealed with it, so an impurity that was there during growth may be bonded otherwise. The search can move the defect by a bond or more, and to another place at each charge. Our plane-wave PAW DFT code relaxed each charge at fixed volume and spin, first in r²SCAN (500 eV) from distorted starts and from the neighbouring charges' structures, and then in HSE06 (450 eV) from the best of those, at the k-point (¼, ¼, ¼), with Γ too for the band edges. Spin–orbit coupling and zero-point motion are left out. Charged cells have Kumagai and Oba's correction, and vertical levels that of Gake et al., both in our own code, with the film's dielectric constants from perturbation theory in r²SCAN, at Γ in one to three of its cells.", "known_error": "In our tests, mostly on vacancies, H and main-group guests in oxides and nitrides, a site's thermodynamic level in HSE06 moved by 0.05 eV in VASP at the same structures (root mean square), by 0.2 in a cell four times as large, and by 0.2 with 60% more starts, which moved a mean of six sites by 0.1. Most hardly moved, and a few by 1 eV or more. Those starts moved HSE06's vertical levels by 0.4 eV, and formation energies in both HSE06 and r²SCAN by 0.2, apart from two sites in Si₃N₄. Where we compared them, HSE06's gaps of such cells lay from about 1.5 eV under measured ones (SiO₂ and AlN) to about 1 over (Nb₂O₅), so whether a level near an edge is in a real film's gap isn't settled.", "check_against_measurements": "In HSE06, eleven vertical levels in amorphous oxides were 0.9 eV from measured absorption, photoemission and detrapping energies (root mean square), which misses our bar of 0.6, though an absorption also has the attraction that these leave out. The error in a change was 1.2 eV, against 2.1 for predicting none. HSE06's thermodynamic levels in two silicate glasses failed against redox potentials in melts: under 80% of pairs were in order, and changes were worse than predicting none. A melt compensates each charge and these cells don't, and the errors follow the defect's charge, by about 1 eV for each unit.", "definitions": "A level is the Fermi level at which two relaxed charges are equal in energy, whatever barrier lies between them. A vertical level keeps the atoms of its first charge, and has no attraction between electron and hole. Each method's edges are its own highest filled and lowest empty levels of the same cell with nothing added. They can be tail states, and they and the film's own traps can lie on the miscoordinated atoms that a fast quench leaves. U is the level at which a charge gains an electron less that at which it loses one. It is given only at sites where every carrier is on or beside the defect, so its mean needn't be the difference of the mean levels. A carrier counts as spread if under about half of it lies in a sphere of 15 atoms' volume. So small a cell can't hold a shallow, hydrogen-like state. A state with no unpaired electron is spin-restricted. Each method has its own state of each charge, which is the lowest that it found, except that one with a spread carrier has to be 0.7 eV lower to count, and one with a carrier trapped elsewhere 0.5 eV. Charges that weren't tried can be lower, as the film itself can trap further carriers. A bond is any contact within 0.45 Å of the covalent radii's sum that no third atom bridges at over 80°. Formation energies have the Fermi level at the method's own valence edge, and exchange atoms with F₂ molecules. They leave out what the glass itself gained, where undoing the defect shows a gain. An atom's spin or share is that in its Voronoi cell.", "charges_tried": ["0", "−1"], "site": "2 of 6", "place_angstrom": [7.77, -0.1, 5.87], "the_host_cells_atoms_by_number_of_bonds_in_r2scan": {"O": {"2": 4, "3": 56, "4": 10}, "Sn": {"5": 3, "6": 23, "7": 9}}, "structure_before_relaxing_made_from_the_r2scan_host": {"lattice_angstrom": [[10.684, 0.079, 0.091], [0.08, 10.885, -0.534], [0.09, -0.547, 10.943]], "positions_angstrom": {"O1": [8.54, 5.95, 9.54], "O2": [9.64, 9.65, 10.54], "O3": [2.0, 9.59, 6.61], "O4": [3.53, 5.63, 8.74], "O5": [5.87, 1.41, 10.62], "O6": [6.85, 0.11, 1.26], "O7": [3.87, 0.98, 1.04], "O8": [8.91, 6.04, 1.43], "O9": [4.25, 3.49, 10.02], "O10": [4.95, 7.93, 4.09], "O11": [1.84, 1.67, 6.07], "O12": [7.99, 8.51, 0.15], "O13": [8.83, 10.23, 6.67], "O14": [2.06, 0.23, 3.37], "O15": [10.3, 2.63, 3.07], "O16": [9.16, 7.64, 7.23], "O17": [1.13, 5.46, -0.35], "O18": [10.37, 3.08, 8.44], "O19": [6.33, 6.54, 7.89], "O20": [7.32, 1.77, 6.34], "O21": [7.61, 7.57, 5.33], "O22": [5.47, 6.43, 10.62], "O23": [8.42, 0.75, 9.79], "O24": [5.09, 8.65, 7.17], "O25": [8.56, 5.65, 3.9], "O26": [0.25, 7.4, 5.25], "O27": [2.28, 2.73, 3.47], "O28": [2.45, 8.67, 4.12], "O29": [8.01, 2.98, 4.08], "O30": [2.71, 10.86, 9.08], "O31": [10.23, 0.19, 2.75], "O32": [5.16, 9.18, 9.87], "O33": [7.83, -0.03, 3.62], "O34": [2.99, 7.88, 9.74], "O35": [8.17, 4.74, 6.55], "O36": [3.17, 7.04, 6.53], "O37": [9.96, 8.47, 2.33], "O38": [4.56, 3.54, 1.83], "O39": [2.04, 3.08, 0.85], "O40": [3.33, 5.92, 1.43], "O41": [6.21, 5.95, 1.94], "O42": [7.56, 8.81, 8.74], "O43": [4.84, 2.38, 5.44], "O44": [2.49, 4.12, 6.51], "O45": [5.7, 3.92, 7.39], "O46": [1.6, 10.46, 0.39], "O47": [0.34, 8.66, 8.39], "O48": [0.48, 5.07, 2.32], "O49": [5.03, 0.73, 3.43], "O50": [10.56, 10.27, 4.71], "O51": [9.55, 3.29, 11.33], "O52": [2.69, 5.81, 3.93], "O53": [1.7, 7.96, 1.78], "O54": [6.39, -0.06, 8.2], "O55": [0.21, 0.35, 8.24], "O56": [5.79, 5.1, 4.61], "O57": [9.85, 1.99, 6.09], "O58": [2.15, 2.53, 8.98], "O59": [0.2, 1.68, 0.08], "O60": [10.86, 7.25, 10.48], "O61": [7.4, 2.97, 1.64], "O62": [6.3, 10.06, 5.16], "O63": [7.15, 8.34, 2.58], "O64": [0.75, 5.83, 7.62], "O65": [4.14, 1.62, 8.04], "O66": [10.81, 4.8, 5.43], "O67": [3.81, -0.05, 5.98], "O68": [7.86, 2.95, 8.66], "O69": [4.33, 9.07, 1.82], "O70": [6.73, 4.84, -0.43], "Sn71": [3.39, 7.47, 2.79], "Sn72": [6.72, -0.47, 10.16], "Sn73": [9.26, 6.26, 5.73], "Sn74": [3.28, 1.38, 4.55], "Sn75": [2.43, 4.4, 2.45], "Sn76": [11.27, 3.11, 10.31], "Sn77": [6.7, 6.65, 3.78], "Sn78": [5.98, 9.79, 3.19], "Sn79": [-0.05, 9.17, 6.4], "Sn80": [3.5, 9.87, 0.16], "Sn81": [9.11, 4.2, 2.53], "Sn82": [7.84, 2.51, 10.61], "Sn83": [1.68, 6.39, 9.24], "Sn84": [3.55, 2.18, -0.57], "Sn85": [7.34, 6.72, 0.41], "Sn86": [6.68, 3.61, 5.5], "Sn87": [8.7, 9.86, 1.45], "Sn88": [0.61, 3.25, 6.6], "Sn89": [1.08, 1.45, 1.98], "Sn90": [4.81, 7.34, 8.83], "Sn91": [10.78, 6.82, 1.3], "Sn92": [2.24, 0.61, 7.71], "Sn93": [4.94, 5.12, 0.56], "Sn94": [7.27, 4.88, 8.37], "Sn95": [0.85, 9.46, 3.05], "Sn96": [3.68, 8.76, 5.74], "Sn97": [0.62, 10.27, 9.58], "Sn98": [3.81, 3.76, 8.0], "Sn99": [8.89, 1.33, 7.81], "Sn100": [5.7, 1.81, 1.82], "Sn101": [1.74, 5.98, 5.78], "Sn102": [5.56, 0.88, 6.69], "Sn103": [9.27, 7.87, 9.33], "Sn104": [7.16, 8.94, 6.75], "Sn105": [9.19, 1.29, 4.32], "F106": [7.77, -0.1, 5.87]}}, "gap_in_hse06_ev": 2.18, "gap_in_r2scan_ev": 1.09, "levels": [{"charges": "0/−1", "above_valence_edge_in_hse06_ev": 0.79, "below_conduction_edge_in_hse06_ev": 1.39, "above_valence_edge_in_r2scan_ev": 0.15, "notes_on_hse06": ["Here the spin changes on the atoms beside the F, and hardly on the F itself."]}], "vertical_levels": [{"from_charge": "0", "to_charge": "−1", "above_valence_edge_in_hse06_ev": 3.17, "below_conduction_edge_in_hse06_ev": -1.0, "notes_on_hse06": ["Here it lies within the conduction band."]}], "states_in_hse06": [{"charge": "0", "unpaired_electrons": 1, "carriers": "on or beside the defect", "lowest_of_the_charges_tried_at_fermi_levels": "below 0.79 eV", "formation_energy_in_hse06_ev": -0.01, "formation_energy_in_r2scan_ev": -0.28, "bonds_of_the_added_F": "Sn at 1.99 Å", "atoms_with_most_spin": [{"atom": "O50", "spin": 0.83, "from_the_added_atom_angstrom": 2.1, "bonds": "Sn at 2.06, Sn at 2.08 Å"}, {"atom": "F106", "spin": 0.13}], "other_minima": [{"uncorrected_energy_over_this_in_hse06_ev": -0.26, "unpaired_electrons": 1, "carriers": "some trapped elsewhere in the film"}], "unpaired_electrons_tried_in_either_method": [1], "starts": {"HSE06": 2, "r²SCAN": 21}, "largest_force_ev_per_angstrom": 0.021, "relaxed_positions_of_atoms_that_moved_over_0.15_angstrom": {"O3": [2.11, 9.66, 6.73], "O6": [6.82, -0.04, 1.03], "O7": [4.05, 0.84, 1.11], "O13": [9.03, 10.21, 6.79], "O15": [10.03, 2.63, 3.14], "O20": [7.23, 1.93, 6.02], "O25": [8.61, 5.83, 3.85], "O27": [2.1, 2.82, 3.6], "O29": [7.75, 3.34, 3.98], "O30": [2.82, 10.97, 9.28], "O32": [5.14, 9.13, 9.72], "O33": [7.45, 0.55, 3.18], "O38": [4.67, 3.32, 1.64], "O39": [2.02, 3.08, 1.0], "O40": [3.4, 5.81, 1.59], "O43": [4.73, 2.5, 5.34], "O50": [11.07, 10.17, 4.89], "O54": [6.49, 0.05, 8.04], "O55": [0.32, 0.38, 8.43], "O56": [5.7, 5.39, 4.58], "O62": [6.44, 10.18, 5.04], "O63": [7.19, 8.62, 2.62], "O67": [3.9, -0.07, 5.8], "Sn72": [6.66, -0.46, 10.0], "Sn75": [2.23, 4.47, 2.56], "Sn77": [6.79, 6.81, 3.74], "Sn78": [5.76, 9.83, 3.18], "Sn79": [0.07, 9.01, 6.55], "Sn81": [8.98, 4.25, 2.47], "Sn84": [3.62, 2.26, -0.19], "Sn85": [7.29, 6.7, 0.27], "Sn86": [6.44, 3.83, 5.45], "Sn89": [0.85, 1.51, 2.12], "Sn92": [2.3, 0.67, 7.9], "Sn95": [0.85, 9.48, 2.89], "Sn99": [9.12, 1.3, 7.92], "Sn100": [5.94, 1.63, 1.88], "Sn102": [5.56, 0.96, 6.54], "Sn104": [7.22, 9.09, 6.65], "Sn105": [8.65, 1.59, 4.44], "F106": [9.0, -0.32, 4.87]}}, {"charge": "−1", "unpaired_electrons": 0, "lowest_of_the_charges_tried_at_fermi_levels": "above 0.79 eV", "formation_energy_in_hse06_ev": 0.78, "formation_energy_in_r2scan_ev": -0.13, "correction_included_in_hse06_ev": 0.0, "bonds_of_the_added_F": "Sn at 2.00, Sn at 2.35 Å", "unpaired_electrons_tried_in_either_method": [0], "starts": {"HSE06": 1, "r²SCAN": 15}, "largest_force_ev_per_angstrom": 0.007, "relaxed_positions_of_atoms_that_moved_over_0.15_angstrom": {"O3": [1.69, 9.63, 6.44], "O9": [4.08, 3.61, 10.12], "O10": [4.93, 7.78, 3.93], "O14": [1.83, 0.32, 3.39], "O18": [10.59, 3.54, 8.51], "O19": [6.46, 6.51, 8.01], "O24": [5.15, 8.47, 7.13], "O26": [0.12, 7.32, 5.14], "O28": [2.21, 8.52, 4.11], "O30": [2.56, 10.82, 9.17], "O31": [10.01, 0.21, 2.7], "O33": [5.11, 0.9, 3.33], "O36": [3.17, 7.15, 6.39], "O43": [4.77, 2.21, 5.59], "O47": [0.14, 8.82, 8.35], "O49": [3.85, -0.57, 4.85], "O50": [10.42, 10.29, 4.6], "O54": [6.56, -0.04, 8.28], "O55": [0.05, 0.57, 8.39], "O56": [5.8, 4.89, 4.52], "O63": [7.1, 8.75, 2.61], "O64": [0.82, 6.17, 7.58], "O65": [4.52, 1.91, 8.35], "O67": [3.8, -0.19, 7.3], "O68": [8.05, 2.93, 8.67], "O69": [4.15, 9.11, 1.76], "Sn77": [6.6, 6.53, 3.8], "Sn78": [5.59, 9.79, 3.28], "Sn79": [-0.19, 9.01, 6.29], "Sn84": [3.64, 2.18, -0.7], "Sn87": [8.54, 9.79, 1.51], "Sn92": [2.01, 0.54, 7.81], "Sn96": [3.54, 8.94, 5.79], "Sn97": [0.45, 10.32, 9.64], "Sn99": [8.72, 1.17, 7.82], "Sn102": [5.48, 0.8, 6.88], "Sn105": [9.38, 1.29, 4.39], "F106": [7.78, 0.19, 3.89]}}]}